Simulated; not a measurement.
{"formula": "SrRuVO6", "space_group": "P3", "property": "effective masses", "method": {"name": "r²SCAN without spin–orbit coupling or phonons, as the bare bands' conductivity masses, averaged over each edge's carriers at 300 K", "program": "The DFT code and BoltzTraP2 26.3.1"}, "notes": ["A carrier's mass is the harmonic mean over directions.", "The distance to the next band is the least at one k-point, among the states within 0.1 eV of the edge.", "The masses are averaged over magnetic domains.", "The moments are held in their order, which a real crystal may have lost at 300 K. Another order, even of nearly the same energy, can halve or double a heavy mass.", "Values are capped at 50 mₑ. A heavier mass is only rough, and the interpolation's noise can make it far too light.", "The magnetic cell is 4 times as large as the crystal's primitive cell. That folds the bands, so the next band can be the same one, brought from another wavevector.", "The remaining notes are on the crystal's structure and ground state.", "A non-collinear magnetic order, of which none was calculated, may be lower.", "r²SCAN can choose the wrong magnetic order, or give one to a crystal that really has none."], "caution": "Some of these results are doubtful; see the notes after them.", "values": {"electron_mass_mₑ": 26, "electron_masses_by_direction_mₑ": {"in the ab plane": 18, "along c": "over 50"}, "electron_density_of_states_mass_mₑ": 17, "effective_density_of_conduction_states_at_300_K_per_cm3": 1.8e+21, "distance_to_the_next_conduction_band_of_its_spin_eV": 0.01, "hole_mass_mₑ": 8.1, "hole_masses_by_direction_mₑ": {"in the ab plane": 6.5, "along c": 16}, "hole_density_of_states_mass_mₑ": 7.1, "effective_density_of_valence_states_at_300_K_per_cm3": 4.8e+20, "distance_to_the_next_valence_band_of_its_spin_eV": 0.04}, "structure": {"cell": {"a": 5.094, "c": 5.345}, "sites": [["Sr", "1a", 0, 0, 0], ["Ru", "1b", "1/3", "2/3", 0.4649], ["V", "1c", "2/3", "1/3", 0.528], ["O", "3d", 0.3787, 0.3682, 0.6847], ["O", "3d", 0.3909, 0.0095, 0.2877]], "relaxed_in": "r²SCAN", "starting_structure": "a calculated one from the Alexandria database"}, "ground_state": {"method": "r²SCAN", "program": "dft", "energy_above_hull_meV_per_atom": 63, "magnetic_order": "antiferromagnetic"}, "notes_on_the_results": {"notes": ["Electrons: 17.9 mₑ in the ab plane and 210 along c, with a harmonic mean of 25.7. Their density-of-states mass, with all bands and valleys, is 17.5 mₑ. At the edge's own wavevector, the next band of its spin lies 0.06 eV higher. Among the states within 0.1 eV of the edge, that vertical distance falls to about 0.01 eV.", "The gap of these bands, 1.29 eV, is well under HSE06's, 2.59, so their edges may be other states than the real ones, or have other shapes.", "The remaining notes are on the crystal's structure and ground state.", "Without a U, the gap in r²SCAN of a compound with moments on an open d shell can be several times too narrow.", "The ground state leaves out spin–orbit coupling, which is strong on Ru, and can change or remove the moments, and with them the order and any gap."], "on_the_method": {"known_error": "We have no test on magnets or on bands as narrow as its electrons' and holes', whose masses depend strongly on the functional, and whose real carriers often hop as small polarons."}}, "run_times": {"this_property": ["r²SCAN single point with band energies, 5 runs (36 atoms, 128 k-points, spin-polarised): from 2.2 min (bands at 1 k-point) to 8.1 min (bands at 320 k-points) on 16 vCPUs (AMD EPYC), summing to 27 min.", "BoltzTraP2, band interpolation and Boltzmann transport (36 atoms, 24 bands, 327 irreducible k-points): 9 s on 4 vCPUs (AMD EPYC).", "Together these used 7.3 vCPU-hours."]}}